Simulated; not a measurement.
{"formula": "AgCuAl2Te4", "space_group": "I-42m", "property": "point defect", "of": {"defect": "N on Te's site"}, "method": {"name": "DD-RSH-CAM supercell at one k-point, with the atoms held where r²SCAN+rVV10 left them after a search in PBEsol, and corrected for its size", "program": "VASP 6.6.1, with our DFT code for the band gap and the permittivities, and pydefect 0.10.1 for the correction", "known_error": "Four deep acceptors' levels were 0.4 to 1.2 eV deeper than measured."}, "notes": ["Charges from +1 to −1 were calculated, in a supercell of 48 atoms whose images lie 11.4 Å apart. There, at one mean-value k-point, away from Γ, VASP relaxed ten defect structures with PBEsol, and then, with r²SCAN+rVV10, the best at each charge that the defect held. A relaxation stops, often at its first step in the second functional, once it is predicted to gain under 4 meV more in the first or 8 meV in the second, and that gain is counted. One that runs out of steps may have up to 50 meV left. The size correction (after Kumagai and Oba) uses a static permittivity of 9.5 to 10.0 by axis.", "Only the nearest neighbours are listed, so longer bonds may be left out.", "A shallow level's depth isn't the hybrid's own, since the model takes its mass and permittivity from the study in r²SCAN.", "The remaining notes are on the crystal's structure and ground state.", "r²SCAN+rVV10 puts Cu's and Ag's filled d levels too high, so such a compound's gap is typically 0.6 to 1.1 eV too narrow, and can close.", "With spin–orbit coupling a gap in r²SCAN+rVV10 is usually too narrow, so it needn't be nearer the real one than the gap without."], "caution": "Some of these results are doubtful; see the notes after them.", "structure": {"cell": {"a": 6.072, "c": 12.382}, "sites": [["Ag", "2a", 0, 0, 0], ["Cu", "2b", 0, 0, 0.5], ["Al", "4d", 0, 0.5, 0.25], ["Te", "8i", 0.2368, 0.2368, 0.3747]], "relaxed_in": "r²SCAN+rVV10", "starting_structure": "a calculated one from the Alexandria database"}, "values": {"host_band_gap_eV": 1.8, "stable_charges": [0, -1], "transition_levels": [{"charges": "0/-1", "above_valence_band_eV": 0.07, "below_conduction_band_eV": 1.73, "kind": "shallow acceptor"}]}, "ground_state": {"method": "r²SCAN+rVV10", "program": "our DFT code", "energy_above_hull_meV_per_atom": 22, "magnetic_order": "none"}, "notes_on_the_results": {"notes": ["VASP then ran DD-RSH-CAM on two of the defect's structures and on the perfect cell, with the atoms held. Those are the states that were stable in r²SCAN or might become so, and the hybrid hasn't tested any other charge. The valence-band top is the perfect cell's highest level, moved by r²SCAN's step from its k-point to the true top, and the gap of 1.8 eV is DD-RSH-CAM's by our DFT code. These values leave out spin–orbit coupling, which narrows the ground state's gap by 0.17 eV. DD-RSH-CAM's share of exact exchange falls from 100% at short range to 12% at long range, which is the inverse of the crystal's electronic permittivity, and is half way between at 0.4 Å. In our tests DD-RSH-CAM gives Cu₂O its measured gap, but makes those of CuCl, CuBr and CuI 0.5 to 0.8 eV too wide.", "As the Fermi level rises through the gap, the defect's charge goes from 0 to −1. (0/−1) is shallow: no deeper state of its hole was found, and a hydrogen-like model with a calculated band mass of 0.5 free-electron masses binds it by roughly 0.069 eV. No positive state was found to be stable in the gap.", "Counting from the valence-band top, the study from r²SCAN+rVV10's energies, in HSE06's gap of 1.5 eV, has (0/−1) shallow, about 0.069 eV from the valence-band top by a hydrogen-like model.", "At a charge of −1, it has 2 Al at 1.84 Å, 1 Cu at 1.97 Å and 1 Ag at 2.29 Å, where Te had 1 Cu at 2.56 Å, 2 Al at 2.65 Å and 1 Ag at 2.74 Å, and lies 0.4 Å off the site, and one Cu atom has moved 0.8 Å towards the defect's site.", "In DD-RSH-CAM some of the charge is in a band at a charge of 0, so that state is left out.", "At a charge of −1, DD-RSH-CAM leaves a force of 0.7 eV/Å, net of any in the perfect cell, on an atom, so that state might gain up to some tenths of an eV by relaxing.", "These further numbers aren't settled. A state at a charge of 0 isn't counted, since some of the charge is in a band. If it is counted, then by DD-RSH-CAM's own states, at 0 and −1, (0/−1) lies 0.14 eV above the valence-band top. The energy of so spread a hole depends on the cell. At its one k-point, the perfect crystal's highest filled level lies 0.26 eV below the valence-band top, and the hole gains up to 0.20 eV by exchange with itself."]}, "run_times": {"this_property": ["Our DFT code, r²SCAN DFPT permittivity and Born charges with their ground state (8 atoms, 5×5×5 k-mesh, 9×9×9 k-mesh for the density and further k-points of its own for the field's response): 2.3 min on 16 vCPUs (AMD EPYC).", "Our DFT code, RPA@r²SCAN dielectric matrix at one q-point with its ground state (8 atoms, 4 k-points, 952 empty bands, 150 eV screening cutoff): 23 s on 16 vCPUs (AMD EPYC).", "Our DFT code, DD-RSH-CAM single point (8 atoms, 75 k-points): 55 s on 16 vCPUs (AMD EPYC).", "Our DFT code, DD-RSH-CAM's screened stand-in single point with band energies (8 atoms, 75 k-points, bands at 3 k-points): 91 s on 16 vCPUs (AMD EPYC).", "Our DFT code, r²SCAN single point, 2 runs (8 atoms): 7 s (36 k-points) and 14 s (200 k-points) on 4 vCPUs (AMD EPYC).", "Our DFT code, r²SCAN single point with band energies, 2 runs (8 atoms, 36 k-points): 10 s (bands at 14 k-points) and 15 s (bands at 49 k-points) on 4 vCPUs (AMD EPYC).", "Our DFT code, HSE06 single point with band energies (8 atoms, 75 k-points, bands at 3 k-points): 83 s on 16 vCPUs (AMD EPYC).", "Our DFT code, r²SCAN single point with band energies (8 atoms, 75 k-points, bands at 4 k-points): 8 s on 4 vCPUs (AMD EPYC).", "Our DFT code, r²SCAN DFPT Γ-point phonons, permittivity and Born charges with their ground state (8 atoms, 5×5×5 k-mesh, 9×9×9 k-mesh for the density and further k-points of its own for the field's response): 2.0 min on 16 vCPUs (AMD EPYC).", "pydefect, finite-size charge corrections, 10 runs: 2 to 3 s each on 4 vCPUs (AMD EPYC), summing to 24 s.", "Its runs, timed or not, include those on the perfect crystal, and the semilocal search for the defect's structures."]}}